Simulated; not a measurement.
{"formula": "Rb2Co3S4", "space_group": "Ibam", "property": "magnetic ground state among collinear orders", "method": {"name": "r²SCAN", "program": "dft", "known_error": "On insulators without a U in our tests, it told rightly whether a magnet has a net moment or is an antiferromagnet in 124 of 135, missed measured ordered moments by 0.4 μB on average, and gave an order to 9 of 22 that really have none. Its competing phases and elements may have used one too. Put on one zero, their energies agreed within 0.13 meV per atom in nine of ten, but about one magnetic run in fifty ended in another state."}, "notes": ["The moments are spins alone, and a site's is that within a sphere whose radius is about 0.4 of its atom's shortest bond.", "A label such as Co1 counts that element's sites, in the structure's order.", "r²SCAN's large moments can open a gap in a chalcogenide or pnictide of Fe, Co or Ni that is really a metal, as FeSe is, though a real gap may also be over twice as wide."], "caution": "Some of these results are doubtful; see the notes after them.", "values": {"magnetic_order": "antiferromagnetic", "kind_of_order_is_decided_in_this_method": true, "net_moment_μB_per_formula_unit": 0.0, "site_moments_μB": {"Co1": [2.17, -2.17], "Co2": [2.18, -2.18], "S": [0.05, -0.05]}, "list_of_orders": [{"order": "the ground state's order (spins opposed in half of the Co2–Co2 pairs at 2.74 Å, all at 5.14 Å and all of the Co1–Co1 pairs at 6.81 Å)", "energy_meV_per_magnetic_atom": -124}, {"order": "spins opposed in half of the Co2–Co2 pairs at 2.74 Å, none at 5.14 Å and half of the Co1–Co1 pairs at 6.81 Å", "energy_meV_per_magnetic_atom": -123}, {"order": "spins opposed in half of the Co2–Co2 pairs at 2.74 Å, all at 5.14 Å and none of the Co1–Co1 pairs at 6.81 Å", "energy_meV_per_magnetic_atom": -123}, {"order": "spins opposed in all of the Co2–Co2 pairs at 2.74 Å, none at 5.14 Å and all of the Co1–Co1 pairs at 6.81 Å", "energy_meV_per_magnetic_atom": -122}, {"order": "parallel spins", "energy_meV_per_magnetic_atom": 0}]}, "structure": {"cell": {"a": 5.568, "b": 11.051, "c": 13.331}, "sites": [["Rb", "8j", 0.2339, 0.3786, 0], ["Co", "4a", 0, 0, 0.25], ["Co", "8g", 0, 0.2656, 0.25], ["S", "16k", 0.2242, 0.1314, 0.1557]], "relaxed_in": "r²SCAN", "starting_structure": "a calculated one from the Materials Project"}, "ground_state": {"method": "r²SCAN", "program": "dft", "energy_above_hull_meV_per_atom": 0}, "notes_on_the_results": {"notes": ["By their coarse meshes of k-points, the list's energies can be several meV off.", "Learned potentials relaxed some other structures of this formula and put them higher, and DFT didn't calculate them, so one may still be lower.", "Spins are opposed in half of the Co2–Co2 pairs at 2.81 Å and in all of the Co1–Co2 pairs at 2.94 Å.", "This is the lowest state found from 25 collinear starts. The list's distances and energies, per Co, are from rougher runs with fewer k-points, on the structure relaxed from parallel spins. With the two compared states relaxed and with the full k-points, this state lies 149 meV per Co below parallel spins. The list leaves out further states, from −120 up. In the list, the state at 0 is a metal.", "By our own fit to the orders' energies, the Co2–Co2 pairs at 2.74 Å favour opposed spins, yet this order has half of them parallel. So a non-collinear order, which this search leaves out, is likely to be lower on the undistorted crystal, although this order's distortion can make up for that.", "In its magnetic order, a distortion strains the crystal by up to 0.4% and shifts atoms by up to 0.03 Å, which is averaged out in the structure that is given. Before that averaging, Co2 has 4 S (1 at 2.28, 2 at 2.29 and 1 at 2.34 Å); Co1 has 4 S (2 at 2.27 and 2 at 2.31 Å)."]}}